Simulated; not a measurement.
{"formula": "Y3Rh2Ga", "space_group": "P4/mmm", "property": "electric field gradients and quadrupole couplings", "method": {"name": "r²SCAN", "program": "dft", "known_error": "In our tests on 74 crystals, 83 quadrupole couplings of various elements lay typically 10% from the measured ones, and within 25% four times in five, though small ones can be far off."}, "caution": "Some of these results are doubtful; see the notes after them.", "values": {"sites": null}, "structure": {"cell": {"a": 3.48, "c": 10.36}, "sites": [["Y", "1a", 0, 0, 0], ["Y", "2g", 0, 0, 0.3219], ["Rh", "2h", 0.5, 0.5, 0.1639], ["Ga", "1d", 0.5, 0.5, 0.5]], "relaxed_in": "r²SCAN", "starting_structure": "a guess, made by putting other elements into a known structure and scaling its cell"}, "ground_state": {"method": "r²SCAN", "program": "dft", "energy_above_hull_meV_per_atom": 40, "magnetic_order": "none"}, "notes_on_the_results": {"notes": ["The gradients are for atoms at rest. Vzz is the tensor's principal value of largest size, in 10²¹ V/m², and η its asymmetry. C_Q is the size of eQVzz/h, for ⁶⁹Ga, which has spin 3/2 and Q = +171 mb (Stone, IAEA, INDC(NDS)-0833, 2021). A site's number counts its element's sites in the structure's order. None is given as a value, since a gradient at Ga didn't settle.", "The gradient at Ga didn't settle, since its Vzz of about −0.07 changes by 0.05 on a coarser mesh of k-points.", "Vzz at other sites: Y1 +1.65, Y2 +0.27, Rh −2.29.", "At another element's site that isn't called unsure, a coarser mesh of k-points may change the gradient by up to a quarter, or by 0.04 × 10²¹ V/m² where it is small.", "The remaining notes are on the crystal's structure and ground state.", "The crystal's relaxation moved far from the starting structure."]}, "run_times": {"this_property": ["r²SCAN single point with electric field gradients (6 atoms, 3,240 k-points): 10 s on 16 vCPUs (AMD EPYC).", "r²SCAN single point with electric field gradients (6 atoms, 1,452 k-points): 19 s on 4 vCPUs (AMD EPYC).", "Together these used 3.9 vCPU-minutes."]}}